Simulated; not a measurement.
{"formula": "CuSnBr3", "space_group": "C2/m", "property": "refractive index and optical absorption", "method": {"name": "r²SCAN+rVV10 by independent particles, moved to HSE06's gap, without excitons, local fields, phonons or spin–orbit coupling", "program": "dft", "known_error": "In our tests on 54 crystals with direct gaps over 1.2 eV, it missed the refractive index measured below the gap by 3% on average, while Abbe numbers were about a quarter too high, and absorption near the edge was often only half the measured."}, "notes": ["Local fields would lower the index and the absorption most for light polarised perpendicular to its chains.", "The onsets share the error of HSE06's gap. In our tests on 80 compounds of Cu or Ag, HSE06 missed the measured gap by 0.35 eV on average, and was usually too narrow.", "If this is a halide perovskite, its gap with the coupling is far too narrow: in our tests by 0.5 eV with germanium, and in static cubic cells by 1.1 to 2.1 with tin and 1.5 with lead.", "Coordinates of k are in the reciprocal axes of the conventional cell.", "The remaining notes are on the crystal's structure and ground state.", "r²SCAN binds monovalent Cu in halides too weakly against divalent Cu and the metal, by 0.3 to 0.5 eV for each Cu atom in our tests against measurement. So it makes the real CuCl, CuBr and CuI unstable, and halides with less Cu too stable.", "r²SCAN+rVV10 puts Cu's and Ag's filled d levels too high, so such a compound's gap is typically 1 to 2 eV too narrow, and can close."], "caution": "Some of these results are doubtful; see the notes after them.", "structure": {"cell": {"a": 13.066, "b": 4.148, "c": 10.509, "beta": 97.66}, "sites": [["Cu", "4i", 0.0252, 0, 0.3884], ["Sn", "4i", 0.3294, 0, 0.2002], ["Br", "4i", 0.1287, 0, 0.9708], ["Br", "4i", 0.158, 0, 0.577], ["Br", "4i", 0.4527, 0, 0.7337]], "relaxed_in": "r²SCAN+rVV10", "starting_structure": "a calculated one from the Alexandria database"}, "values": {"refractive_index_at_long_wavelengths": 2.22, "electronic_permittivity": 4.91, "refractive_index_at_589_nm": 2.33, "refractive_index_at_589_nm_by_polarisation": {"at 17° from a": 2.21, "along b": 2.34, "at 24° from c": 2.42}, "birefringence_at_long_wavelengths": 0.166, "birefringence_at_589_nm": 0.206, "abbe_number": null, "onset_of_direct_absorption_at_1_per_μm_eV": 3.09, "onset_above_band_gap_eV": 0.51, "onset_of_direct_absorption_at_10_per_μm_eV": 3.63, "direct_absorption_at_589_nm_per_μm": 0, "efficiency_of_an_ideal_solar_cell_0.5_μm_thick_by_direct_absorption_percent": 4.9}, "ground_state": {"method": "r²SCAN+rVV10", "program": "dft", "energy_above_hull_meV_per_atom": 47, "magnetic_order": "none"}, "notes_on_the_results": {"notes": ["Every transition is moved up by 1.11 eV, which makes the least direct gap 2.71 eV, as in HSE06. The band gap in HSE06 is 2.57 eV, and without phonons nothing is absorbed between the two.", "The transition across r²SCAN+rVV10's least direct gap, at the zone-boundary point k = (1, 0, 0), is forbidden or nearly so: its Kane energy 2|p|²/m is under 0.01 eV. The first transition at that point whose mean Kane energy is 1 eV or more lies 1.62 eV higher.", "Direct absorption that is under 1 per μm, but can still matter in a thick piece, begins at the least direct gap of 2.71 eV.", "Some polarisation reaches 1 per μm at 2.73 eV, and at 3.13 eV all of them do, a spread of 0.40 eV. The first polarisation lies along b and the last at 25° from a, 90° apart. In between, the strongest absorption falls back to 0.74 per μm, at 2.92 eV.", "Up to 10 eV, the mean ε₂, smoothed by 0.1 eV, has a peak of 9.0 at 6.7 eV.", "The mean index rises by 0.0995 from 656 to 486 nm, for an Abbe number of 13.3, which doesn't count, since the crystal absorbs at or near those wavelengths.", "Sunlight (AM1.5G) offers 5.3 mA/cm² above the band gap of 2.57 eV, of which a film 500 nm thick on a mirror, with no reflection at its front, absorbs 2.3 by direct transitions. With only the radiative loss of a perfect absorber with that gap, a film's efficiency would be 4.9%.", "Spin–orbit coupling, which is left out, narrows the least direct gap by 0.06 eV, and may move the onsets by as much.", "The remaining notes are on the crystal's structure and ground state.", "The crystal's relaxation moved far from the starting structure."]}, "run_times": {"this_property": ["HSE06 single point with band energies (10 atoms, 48 k-points, bands at 2 k-points): 34 s on 16 vCPUs (Intel Xeon).", "r²SCAN+rVV10 single point with independent-particle optics (10 atoms, 81 k-points, 105 bands, k·p interpolation between the k-points): 3.4 min on 4 vCPUs (Intel Xeon).", "r²SCAN+rVV10 single point with independent-particle optics (10 atoms, 81 k-points, 1 k-point for the optics, 19 empty bands): 85 s on 4 vCPUs (Intel Xeon).", "Together these used 28 vCPU-minutes."]}}